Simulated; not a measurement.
{"material": "Hf0.5Zr0.5O2 with Mg on 3.12% of the cation sites and W on 3.12% of the cation sites, stress-free", "wanted": "its permittivity, stiffness and piezoelectric constants", "series": ["Fluorite oxides with 1 Mg on cation sites and 1 W on cation sites, in a cell of 32 formula units, stress-free: the host changes", "Hf0.5Zr0.5O2 with 1 X on cation sites and 1 W on cation sites, in a cell of 32 formula units, stress-free: the element X changes", "Hf0.5Zr0.5O2 with n Mg on cation sites and n W on cation sites, in a cell of 32 formula units, stress-free: the number n changes"], "method": "Plane-wave PAW DFT in our DFT code, at 0 K, in a neutral periodic cell of 32 formula units, Hf15Zr15MgWO64, with a smooth cutoff centred at 570 eV (510 in HSE06). Structures were searched with the learned potential PET-MAD, and relaxed on the forces of r²SCAN+rVV10. The cations are in one fixed quasi-random arrangement. The search for the tetragonal phase leans against forms in which Hf and Zr lose their eighth bond, so such a form can lie lower. The cell's edges are relaxed and its angles held, but for the monoclinic one. Values in r²SCAN, PBEsol, LDA and HSE06 are each relaxed again in that functional, on its own lattice. Gaps are between the last filled and the first empty level on four k-points that include Γ, after a search for lower electronic states. Optical permittivities and Born charges are by perturbation theory, on k-points that our DFT code refines. The ions' harmonic response, the stiffness and the Berry phases are by finite differences on the k-point (¼, ¼, ¼), and in HSE06 on those four points.", "definitions": "Permittivities are relative and at fixed strain, stiffnesses are at fixed field, and piezoelectric constants are the proper ones. All are those of one domain, with no part from moving walls, hopping defects or a change of phase. Axes 1, 2 and 3 are x, y and z, which lie along or near each cell's a, b and c. In the polar phase a is the long axis, and c points along the polarisation as counted from the fluorite structure. The tetragonal phase has a cell like the fluorite's, and its fourfold axis is that of its largest shift, which is usually a. d33f is along c, with the plane across it clamped. A mean is a third of the trace. The effective polar frequency is that at which one vibration with all the Born charges' strength would give the ions' part of the permittivity. The shifts are means along axis 3, for a field or a strain along it, and linearity is tested only there. Coordinations are Hoppe's effective ones.", "known_errors": ["Mean errors of r²SCAN+rVV10 against measurements at room temperature, with marks that were set beforehand: monoclinic and polar fluorites' static permittivity, 17% on 4 values (mark 25%); bulk yttria-stabilised zirconia's static permittivity, 21% on 4 values (mark 20%) and 44% on 1 change with doping, which misses; doped tetragonal and cubic films' static permittivity, 41% on 6 values (mark 25%), which misses; yttria-stabilised zirconia's optical permittivity, 9% on 1 value (mark 10%).", "For HfO2 and its alloys alone, the sizes were off by these amounts: static permittivity −31 to +145% (8 values).", "For ZrO2 and its alloys alone, the sizes were off by these amounts: static permittivity −11 to +27% (6 values); optical permittivity +9% (1 value).", "Laboratories differ by up to about half on these permittivities. Stiffnesses, piezoelectric constants, strained films and uncompensated vacancies weren't checked against measurements.", "Against denser k-meshes, in one or two doped cells, the semilocal permittivities, stiffnesses and e33 moved by 0.2% at most, and the shears' e by under 2%, but the one k-point splits tetragonal HfO2's two equal principal values by up to 6%.", "In 16 polar cells VASP, along our DFT code's patterns of shifts, differed on average by 2.9% in the ions' part of ε33, 3.7% in e33 and 0.6% in C33.", "In 3 doped hafnias, the standard deviation between two or three quasi-random arrangements was 0 to 2% in the monoclinic phase's mean static permittivity, 1 to 5% in the polar one's, 18 to 39% in the tetragonal one's and 7 to 43% in e33.", "In 5 doped zirconias, the standard deviation between two or three quasi-random arrangements was 0 to 1% in the monoclinic phase's mean static permittivity, 1 to 10% in the polar one's, 2 to 7% in the tetragonal one's and 3 to 32% in e33."], "doubts": ["Some of these results are doubtful; see the notes after them."], "phases": {"polar orthorhombic (Pca2₁)": {"mean_static_permittivity": {"r²SCAN+rVV10": 23.6, "r²SCAN": 24.5, "PBEsol": 24.9, "LDA": 23.3, "HSE06": 23.6}, "static_permittivity_11_22_33": {"r²SCAN+rVV10": [20.6, 25.2, 24.9], "r²SCAN": [21.0, 26.4, 26.1], "PBEsol": [21.9, 27.2, 25.8], "LDA": [20.7, 25.4, 23.9], "HSE06": [20.2, 25.4, 25.4]}, "mean_optical_permittivity": {"r²SCAN+rVV10": 4.93, "r²SCAN": 4.9, "PBEsol": 5.37, "LDA": 5.38, "HSE06": 4.57}, "e33_C_per_m2": {"r²SCAN+rVV10": -1.6, "r²SCAN": -1.55, "PBEsol": -1.5, "LDA": -1.63, "HSE06": -1.53}, "e31_C_per_m2": {"r²SCAN+rVV10": -2.02, "r²SCAN": -2.5, "PBEsol": -1.92, "LDA": -1.47, "HSE06": -2.6}, "e32_C_per_m2": {"r²SCAN+rVV10": -1.71, "r²SCAN": -1.79, "PBEsol": -1.62, "LDA": -1.53, "HSE06": -1.73}, "e15_C_per_m2": {"r²SCAN+rVV10": -0.32, "r²SCAN": -0.4, "PBEsol": -0.3, "LDA": -0.21, "HSE06": -0.43}, "e24_C_per_m2": {"r²SCAN+rVV10": 0.66, "r²SCAN": 0.64, "PBEsol": 0.7, "LDA": 0.73, "HSE06": 0.55}, "d33_pm_per_V": {"r²SCAN+rVV10": -2.4, "r²SCAN": -1.9, "PBEsol": -2.2, "LDA": -3.0, "HSE06": -1.9}, "d31_pm_per_V": {"r²SCAN+rVV10": -4.1, "r²SCAN": -6.5, "PBEsol": -4.0, "LDA": -2.0, "HSE06": -7.2}, "d32_pm_per_V": {"r²SCAN+rVV10": -2.2, "r²SCAN": -2.0, "PBEsol": -2.2, "LDA": -2.1, "HSE06": -1.7}, "d15_pm_per_V": {"r²SCAN+rVV10": -3.6, "r²SCAN": -5.0, "PBEsol": -3.7, "LDA": -2.3, "HSE06": -5.4}, "d24_pm_per_V": {"r²SCAN+rVV10": 7.4, "r²SCAN": 7.4, "PBEsol": 8.5, "LDA": 8.3, "HSE06": 6.1}, "d33f_pm_per_V": {"r²SCAN+rVV10": -4.22, "r²SCAN": -4.08, "PBEsol": -4.1, "LDA": -4.32, "HSE06": -3.94}, "C11_C22_C33_GPa": {"r²SCAN+rVV10": [362, 390, 380], "r²SCAN": [325, 387, 381], "PBEsol": [351, 375, 365], "LDA": [396, 395, 378], "HSE06": [315, 396, 389]}, "C23_C13_C12_GPa": {"r²SCAN+rVV10": [125, 103, 139], "r²SCAN": [122, 89, 123], "PBEsol": [123, 104, 137], "LDA": [132, 123, 160], "HSE06": [123, 84, 119]}, "C44_C55_C66_GPa": {"r²SCAN+rVV10": [89, 88, 126], "r²SCAN": [87, 80, 120], "PBEsol": [83, 83, 120], "LDA": [88, 93, 130], "HSE06": [90, 78, 119]}, "Hill_bulk_and_shear_moduli_GPa": {"r²SCAN+rVV10": [207, 110], "r²SCAN": [194, 106], "PBEsol": [202, 104], "LDA": [222, 111], "HSE06": [193, 107]}, "gap_eV": {"r²SCAN+rVV10": 2.81, "r²SCAN": 2.86, "PBEsol": 2.47, "LDA": 2.43, "HSE06": 4.04}, "lattice_constants_A": {"r²SCAN+rVV10": [5.245, 5.03, 5.058], "r²SCAN": [5.264, 5.042, 5.073], "PBEsol": [5.237, 5.026, 5.052], "LDA": [5.19, 4.988, 5.009], "HSE06": [5.256, 5.037, 5.068]}, "what_explains_them_in_r²SCAN+rVV10": {"volume_per_cation_site_A3": 33.36, "density_g_per_cm3": 8.209, "by_element": {"Mg": {"coordination": 6.3, "bond_A": 2.16, "bader_charge_e": 1.78, "mean_born_charge_e": 2.41, "shift_against_O_pm_per_MV_per_cm": 0.98, "shift_against_O_pm_per_percent_of_strain": -1.43}, "Hf": {"coordination": 6.7, "bond_A": 2.129, "bader_charge_e": 2.73, "mean_born_charge_e": 5.26, "shift_against_O_pm_per_MV_per_cm": 0.79, "shift_against_O_pm_per_percent_of_strain": -1.11}, "Zr": {"coordination": 6.7, "bond_A": 2.141, "bader_charge_e": 2.69, "mean_born_charge_e": 5.33, "shift_against_O_pm_per_MV_per_cm": 0.82, "shift_against_O_pm_per_percent_of_strain": -1.12}, "W": {"coordination": 6.3, "bond_A": 1.971, "bader_charge_e": 3.14, "mean_born_charge_e": 6.74, "shift_against_O_pm_per_MV_per_cm": 0.75, "shift_against_O_pm_per_percent_of_strain": -1.31}, "O": {"coordination": 3.4, "bond_A": 2.126, "bader_charge_e": -1.35, "mean_born_charge_e": -2.62}}, "largest_shear_stress_that_the_held_shape_leaves_GPa": 0.5, "anions'_mean_polar_shift_A": 0.282, "effective_polar_frequency_per_cm": 305, "ions'_part_of_the_permittivity_33": {"linear": 20.1, "between fields of ±1 MV/cm": 20.1}, "with_the_ions_clamped": {"e33_C_per_m2": 0.63, "C33_GPa": 440}, "ions'_part_of_e33_C_per_m2": {"linear": -2.23, "between strains of ±0.5%": -2.23}}}, "tetragonal (P4₂/nmc)": {"mean_static_permittivity": {"r²SCAN+rVV10": 90.2, "LDA": 49.7}, "static_permittivity's_principal_values": {"r²SCAN+rVV10": [18.9, 86.9, 164.7], "PBEsol": [20.2, 77.3, 118.0], "LDA": [20.1, 60.6, 68.3]}, "mean_optical_permittivity": {"r²SCAN+rVV10": 4.92, "PBEsol": 5.36, "LDA": 5.4}, "gap_eV": {"r²SCAN+rVV10": 3.18, "PBEsol": 3.02, "LDA": 2.77}, "lattice_constants_A": {"r²SCAN+rVV10": [5.2, 5.063, 5.06], "PBEsol": [5.184, 5.057, 5.054], "LDA": [5.112, 5.017, 5.014]}, "share_of_Hf_and_Zr_with_eight_bonds_of_those_that_vacancies_allow": {"r²SCAN+rVV10": 0.93, "PBEsol": 0.87, "LDA": 0.97}, "no_value": {"r²SCAN+rVV10": "It's unstable against some strain, so nothing that rests on its stiffness is given.", "r²SCAN": "It relaxed to a structure nearer to the polar phase. It ended 0.07 Å rms from the pure polar phase, with 0 atoms over 0.7 Å from its sites, and 5% of the way to the Pbcn phase.", "HSE06": "It relaxed to a structure nearer to the polar phase. It ended 0.08 Å rms from the pure polar phase, with 0 atoms over 0.7 Å from its sites, and 8% of the way to the Pbcn phase."}, "what_explains_them_in_r²SCAN+rVV10": {"volume_per_cation_site_A3": 33.31, "density_g_per_cm3": 8.223, "by_element": {"Mg": {"coordination": 5.9, "bond_A": 2.134, "bader_charge_e": 1.77, "mean_born_charge_e": 2.31, "shift_against_O_pm_per_MV_per_cm": 10.9}, "Hf": {"coordination": 6.5, "bond_A": 2.132, "bader_charge_e": 2.74, "mean_born_charge_e": 5.32, "shift_against_O_pm_per_MV_per_cm": 17.53}, "Zr": {"coordination": 6.6, "bond_A": 2.147, "bader_charge_e": 2.7, "mean_born_charge_e": 5.39, "shift_against_O_pm_per_MV_per_cm": 17.37}, "W": {"coordination": 4.3, "bond_A": 1.836, "bader_charge_e": 3.1, "mean_born_charge_e": 6.28, "shift_against_O_pm_per_MV_per_cm": 14.82}, "O": {"coordination": 3.2, "bond_A": 2.121, "bader_charge_e": -1.35, "mean_born_charge_e": -2.64}}, "anions'_mean_tetragonal_shift_along_a_b_c_A": [0.28, 0.02, 0.03], "effective_polar_frequency_per_cm": 143, "ions'_part_of_the_permittivity_33": {"linear": 158.0, "between fields of ±1 MV/cm": 396.8}}}, "monoclinic (P2₁/c)": {"mean_static_permittivity": {"r²SCAN+rVV10": 19.0, "r²SCAN": 19.4, "PBEsol": 19.9, "LDA": 19.0, "HSE06": 18.6}, "static_permittivity's_principal_values": {"r²SCAN+rVV10": [15.5, 20.0, 21.6], "r²SCAN": [15.9, 20.2, 22.1], "PBEsol": [16.3, 20.8, 22.8], "LDA": [15.5, 19.7, 21.7], "HSE06": [15.5, 19.3, 21.1]}, "mean_optical_permittivity": {"r²SCAN+rVV10": 4.78, "r²SCAN": 4.74, "PBEsol": 5.18, "LDA": 5.2, "HSE06": 4.41}, "Hill_bulk_and_shear_moduli_GPa": {"r²SCAN+rVV10": [174, 95]}, "gap_eV": {"r²SCAN+rVV10": 2.71, "r²SCAN": 2.69, "PBEsol": 2.34, "LDA": 2.34, "HSE06": 3.83}, "lattice_constants_A": {"r²SCAN+rVV10": [5.266, 5.101, 5.195], "r²SCAN": [5.306, 5.126, 5.19], "PBEsol": [5.275, 5.105, 5.182], "LDA": [5.217, 5.058, 5.15], "HSE06": [5.309, 5.131, 5.171]}, "what_explains_them_in_r²SCAN+rVV10": {"angles_deg": [90.0, 90.0, 99.1], "volume_per_cation_site_A3": 34.44, "density_g_per_cm3": 7.952, "by_element": {"Mg": {"coordination": 6.1, "bond_A": 2.139, "bader_charge_e": 1.78, "mean_born_charge_e": 2.38, "shift_against_O_pm_per_MV_per_cm": 0.67}, "Hf": {"coordination": 6.7, "bond_A": 2.126, "bader_charge_e": 2.72, "mean_born_charge_e": 5.2, "shift_against_O_pm_per_MV_per_cm": 0.54}, "Zr": {"coordination": 6.7, "bond_A": 2.136, "bader_charge_e": 2.68, "mean_born_charge_e": 5.26, "shift_against_O_pm_per_MV_per_cm": 0.54}, "W": {"coordination": 6.3, "bond_A": 1.972, "bader_charge_e": 3.14, "mean_born_charge_e": 6.74, "shift_against_O_pm_per_MV_per_cm": 0.55}, "O": {"coordination": 3.4, "bond_A": 2.124, "bader_charge_e": -1.34, "mean_born_charge_e": -2.59}}, "effective_polar_frequency_per_cm": 344, "ions'_part_of_the_permittivity_33": {"linear": 15.1, "between fields of ±1 MV/cm": 15.1}}}}, "changes": {"from": "Hf0.5Zr0.5O2, stress-free", "the polar phase's mean static permittivity": {"r²SCAN+rVV10": 0.7, "r²SCAN": 0.9, "PBEsol": 0.7, "LDA": 0.6, "HSE06": 0.9, "methods_agree_on_the_sign": "yes"}, "the polar phase's e33, in C/m²": {"r²SCAN+rVV10": -0.08, "r²SCAN": -0.18, "PBEsol": -0.06, "LDA": -0.02, "HSE06": -0.18, "methods_agree_on_the_sign": "yes"}, "the polar phase's d33 with its plane clamped, in pm/V": {"r²SCAN+rVV10": -0.34, "r²SCAN": -0.6, "PBEsol": -0.28, "LDA": -0.16, "HSE06": -0.62, "methods_agree_on_the_sign": "yes"}, "the tetragonal phase's mean static permittivity": {"r²SCAN+rVV10": 30.0, "LDA": 3.5, "methods_agree_on_the_sign": "yes"}, "the monoclinic phase's mean static permittivity": {"r²SCAN+rVV10": 0.5, "r²SCAN": 0.6, "PBEsol": 0.5, "LDA": 0.5, "HSE06": 0.5, "methods_agree_on_the_sign": "yes"}}, "r²SCAN+rVV10_structure_of_the_polar_phase": {"cell_A": [[10.491, 0.0, 0.0], [0.0, 10.06, 0.0], [0.0, 0.0, 10.116]], "fractional_positions": {"Mg": "0.9840 0.9964 0.9938", "Hf": "0.9822 0.9899 0.5022; 0.0151 0.7637 0.2494; 0.9865 0.4908 0.4971; 0.0177 0.2535 0.7468; 0.7327 0.7600 0.5007; 0.7360 0.2574 0.4976; 0.5113 0.7595 0.7463; 0.5160 0.7599 0.2503; 0.4830 0.4925 0.0011; 0.4819 0.4954 0.4973; 0.5162 0.2581 0.7520; 0.2651 0.9889 0.2487; 0.2317 0.7620 0.0015; 0.2311 0.7589 0.4992; 0.2307 0.2545 0.0007", "Zr": "0.0169 0.7632 0.7538; 0.9867 0.4918 0.0002; 0.0174 0.2515 0.2431; 0.7689 0.9900 0.7541; 0.7696 0.9921 0.2495; 0.7402 0.7632 0.0083; 0.7657 0.4922 0.2493; 0.7344 0.2526 0.0035; 0.4853 0.9897 0.9996; 0.4840 0.9935 0.5010; 0.5137 0.2596 0.2512; 0.2631 0.9896 0.7541; 0.2662 0.4900 0.7504; 0.2635 0.4929 0.2486; 0.2350 0.2574 0.4983", "W": "0.7682 0.4892 0.7500", "O": "0.8659 0.8466 0.8724; 0.8813 0.8533 0.6244; 0.8675 0.8550 0.3782; 0.8791 0.8503 0.1291; 0.9267 0.5800 0.8069; 0.8105 0.5843 0.5808; 0.9321 0.5927 0.3233; 0.8168 0.5877 0.0659; 0.8554 0.3622 0.8660; 0.8838 0.3590 0.6270; 0.8648 0.3571 0.3751; 0.8847 0.3562 0.1207; 0.9305 0.0927 0.8142; 0.8145 0.0892 0.5684; 0.9344 0.0897 0.3255; 0.8168 0.0911 0.0742; 0.6175 0.8816 0.8748; 0.6327 0.8939 0.6259; 0.6168 0.8924 0.3770; 0.6315 0.8967 0.1269; 0.6892 0.6403 0.8061; 0.5649 0.6618 0.5674; 0.6840 0.6606 0.3212; 0.5695 0.6589 0.0703; 0.6221 0.4025 0.8696; 0.6459 0.3994 0.6319; 0.6152 0.3953 0.3794; 0.6320 0.3941 0.1247; 0.6795 0.1579 0.8229; 0.5658 0.1666 0.5698; 0.6839 0.1620 0.3204; 0.5644 0.1614 0.0684; 0.3671 0.8520 0.8747; 0.3815 0.8538 0.6253; 0.3657 0.8545 0.3750; 0.3854 0.8540 0.1247; 0.4362 0.5906 0.8196; 0.3158 0.5914 0.5695; 0.4339 0.5909 0.3193; 0.3180 0.5911 0.0677; 0.3696 0.3540 0.8749; 0.3899 0.3582 0.6243; 0.3654 0.3583 0.3747; 0.3822 0.3551 0.1239; 0.4354 0.0875 0.8164; 0.3153 0.0885 0.5688; 0.4349 0.0887 0.3193; 0.3177 0.0869 0.0677; 0.1189 0.8947 0.8777; 0.1308 0.8936 0.6264; 0.1158 0.8965 0.3780; 0.1391 0.8861 0.1321; 0.1785 0.6550 0.8234; 0.0642 0.6597 0.5689; 0.1821 0.6604 0.3217; 0.0649 0.6587 0.0703; 0.1128 0.3904 0.8732; 0.1353 0.3946 0.6224; 0.1143 0.3933 0.3726; 0.1344 0.3965 0.1219; 0.1865 0.1631 0.8160; 0.0652 0.1602 0.5691; 0.1866 0.1594 0.3185; 0.0708 0.1596 0.0700"}}, "notes_on_the_results": {"doubts": ["In r²SCAN+rVV10 the tetragonal cell would deform if it were wholly free, so its permittivity is only that of a held cell. The other methods weren't tested for that.", "The tetragonal phase's ions don't respond linearly to fields of ±1 MV/cm in r²SCAN+rVV10, so its linear values may hold only for much smaller ones.", "The methods disagree widely on the tetragonal phase's mean static permittivity: from 49.7 to 90.2.", "The tetragonal phase's atoms moved further after its cell was relaxed, which leaves a stress of 0.9 GPa in PBEsol."]}, "run_times": ["one phase's search with PET-MAD, and its r²SCAN+rVV10 relaxations in our DFT code, 6 runs (96 atoms): 125 to 1,304 s each on 8 vCPUs (Intel Xeon).", "r²SCAN+rVV10 relaxations and responses to fields and strains, for 3 phases, in our DFT code (96 atoms): 10,333 s on 16 vCPUs (Intel Xeon).", "the phases relaxed again in r²SCAN, in our DFT code, with steps from PET-MAD (96 atoms): 312 s on 8 vCPUs (Intel Xeon).", "r²SCAN relaxations and responses to fields and strains, for 2 phases, in our DFT code (96 atoms): 2,128 s on 16 vCPUs (Intel Xeon).", "the phases relaxed again in PBEsol, in our DFT code, with steps from PET-MAD (96 atoms): 206 s on 8 vCPUs (Intel Xeon).", "PBEsol relaxations and responses to fields and strains, for 3 phases, in our DFT code (96 atoms): 1,771 s on 16 vCPUs (Intel Xeon).", "the phases relaxed again in LDA, in our DFT code, with steps from PET-MAD (96 atoms): 181 s on 8 vCPUs (AMD EPYC).", "LDA relaxations and responses to fields and strains, for 3 phases, in our DFT code (96 atoms): 3,177 s on 16 vCPUs (Intel Xeon).", "HSE06 relaxations and responses to fields and strains, for 3 phases, in our DFT code (96 atoms): 19,904 s on 16 vCPUs (Intel Xeon)."]}